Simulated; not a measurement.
{"series": "Wet etching of Si(OSiH₃)(OH)₂–OSiH₃, with 1 further water molecule", "what_changes": "the etchant", "about": "These values are gathered from the members' own records, and the series may have further members that aren't given here. A pair of members is compared in the methods that have both. The methods disagree on it if two put it in opposite orders, each by more than any stated margin, and it's otherwise too close to tell if one is within that margin. Signs are counted likewise. A percentage is null where the mean size is within the margin. Agreement between methods doesn't show that they're right.", "quantities": [{"quantity": "the free-energy barrier at 25 °C, in kJ/mol, as the largest rise from the separate reactants, their complex or an intermediate", "methods_and_checks": ["Each cluster is a free molecule, whose name gives the bond that breaks after a dash, or as atoms 1 and 2 of its SMILES, and one step's rate isn't a film's etch rate. The functionals' values are def2-TZVPD single points by PySCF 2.15.1, in SMD water unless another continuum is named, on B3LYP-D4's structures, which a learned potential proposed, and with B3LYP-D4's vibrations. Any CCSD(T) is Psi4 1.11's DLPNO, with MP2's correction to the basis limit and ωB97M-V's solvation. The separate reactants are the cluster alone, and the etchant with its waters, each at 1 mol/L but for water, which is pure. Every method's barrier is along the path whose top is the lowest found by ωB97M-V, though it may start from a minimum beside that path, and every method's highest free energy is on that same path, which needn't be the lowest by the other methods. These calculations missed their check against measurements. ωB97M-V's barriers are 13 kJ/mol (17%) off on average for molecules in water, and order 49 of 53 clearly different pairs rightly, but its differences are about as far off as the measured ones are large. Against films' etch rates it's 27 kJ/mol (30%) off for Si, Ge and their compounds, and 44 (54%) too low for metals' oxides. It orders only 24 of 35 clear pairs of films rightly, and wrongly makes nitride faster than silica in dilute HF, and Ge slower than Si in H₂O₂.", {"for": ["OH⁻", "H₃O⁺ (hydrolysis)", "F⁻", "HF₂⁻"], "about": "The continuum alone hydrates a small ion too weakly, so with few waters the separate reactants lie too high, by tens of kJ/mol where there are none, and the levels above them are too low. The barrier can still be much higher, with so little water to carry a proton or hydrate the group that leaves."}, {"for": ["OH⁻", "H₃O⁺ (hydrolysis)"], "about": "Water's own path also runs in such a bath, so a barrier above water's doesn't mean that this etchant slows the step."}], "members": [{"member": "water", "note": "Associative.", "ωB97M-V": 112.3, "PBE0-D3(BJ)": 108.9, "r²SCAN-D4": 100.4, "LC-ωPBE-D3(BJ)": 111.4, "CCSD(T)": 123.1, "ωB97M-V in C-PCM": 113.0}, {"member": "OH⁻", "note": "Associative.", "ωB97M-V": 51.6, "PBE0-D3(BJ)": 57.3, "r²SCAN-D4": 52.8, "LC-ωPBE-D3(BJ)": 54.1, "CCSD(T)": 56.5, "ωB97M-V in C-PCM": 46.6}, {"member": "H₃O⁺ (hydrolysis)", "note": "Associative.", "ωB97M-V": 78.8, "PBE0-D3(BJ)": 81.9, "r²SCAN-D4": 83.3, "LC-ωPBE-D3(BJ)": 80.3, "CCSD(T)": 83.4, "ωB97M-V in C-PCM": 72.8}, {"member": "HF", "note": "Associative.", "ωB97M-V": 77.7, "PBE0-D3(BJ)": 82.7, "r²SCAN-D4": 70.0, "LC-ωPBE-D3(BJ)": 83.8, "CCSD(T)": 88.5, "ωB97M-V in C-PCM": 85.6}, {"member": "F⁻", "note": "Associative.", "ωB97M-V": 45.7, "PBE0-D3(BJ)": 52.8, "r²SCAN-D4": 46.4, "LC-ωPBE-D3(BJ)": 53.9, "CCSD(T)": 46.5, "ωB97M-V in C-PCM": 47.0}, {"member": "HF₂⁻", "note": "Associative.", "ωB97M-V": 38.2, "PBE0-D3(BJ)": 47.8, "r²SCAN-D4": 38.2, "LC-ωPBE-D3(BJ)": 48.3, "CCSD(T)": 41.8, "ωB97M-V in C-PCM": 40.5}, {"member": "H₃PO₄", "note": "Associative. Its record lists a doubt.", "ωB97M-V": 82.0, "PBE0-D3(BJ)": 76.0, "r²SCAN-D4": 70.8, "LC-ωPBE-D3(BJ)": 77.1, "ωB97M-V in C-PCM": 82.6}], "agreement": {"margin": 4.0, "all methods": {"on_each_member's_sign": {"agree": 7, "disagree": 0}, "on_each_pair's_order": {"agree": 17, "disagree": 3, "too_close_to_tell": 1}}, "PBE0-D3(BJ) against ωB97M-V": {"on_each_member's_sign": {"agree": 7, "disagree": 0}, "on_each_pair's_order": {"agree": 18, "disagree": 1, "too_close_to_tell": 2}, "mean_difference": 3.01, "mean_absolute_difference_as_percent_of_the_mean_size": 8.2, "mean_absolute_difference_in_changes_between_members_as_percent_of_their_mean_size": 21.9}, "r²SCAN-D4 against ωB97M-V": {"on_each_member's_sign": {"agree": 7, "disagree": 0}, "on_each_pair's_order": {"agree": 18, "disagree": 0, "too_close_to_tell": 3}, "mean_difference": -3.49, "mean_absolute_difference_as_percent_of_the_mean_size": 7.6, "mean_absolute_difference_in_changes_between_members_as_percent_of_their_mean_size": 25.6}, "LC-ωPBE-D3(BJ) against ωB97M-V": {"on_each_member's_sign": {"agree": 7, "disagree": 0}, "on_each_pair's_order": {"agree": 17, "disagree": 1, "too_close_to_tell": 3}, "mean_difference": 3.23, "mean_absolute_difference_as_percent_of_the_mean_size": 7.0, "mean_absolute_difference_in_changes_between_members_as_percent_of_their_mean_size": 21.0}, "ωB97M-V in C-PCM against ωB97M-V": {"on_each_member's_sign": {"agree": 7, "disagree": 0}, "on_each_pair's_order": {"agree": 17, "disagree": 0, "too_close_to_tell": 4}, "mean_difference": 0.257, "mean_absolute_difference_as_percent_of_the_mean_size": 4.9, "mean_absolute_difference_in_changes_between_members_as_percent_of_their_mean_size": 17.7}, "CCSD(T) against ωB97M-V": {"on_each_member's_sign": {"agree": 6, "disagree": 0}, "on_each_pair's_order": {"agree": 14, "disagree": 0, "too_close_to_tell": 1}, "mean_difference": 5.92, "mean_absolute_difference_as_percent_of_the_mean_size": 8.8, "mean_absolute_difference_in_changes_between_members_as_percent_of_their_mean_size": 14.5}}}, {"quantity": "the path's highest free energy above the separate reactants at 25 °C, in kJ/mol", "methods_and_checks": ["Each cluster is a free molecule, whose name gives the bond that breaks after a dash, or as atoms 1 and 2 of its SMILES, and one step's rate isn't a film's etch rate. The functionals' values are def2-TZVPD single points by PySCF 2.15.1, in SMD water unless another continuum is named, on B3LYP-D4's structures, which a learned potential proposed, and with B3LYP-D4's vibrations. Any CCSD(T) is Psi4 1.11's DLPNO, with MP2's correction to the basis limit and ωB97M-V's solvation. The separate reactants are the cluster alone, and the etchant with its waters, each at 1 mol/L but for water, which is pure. Every method's barrier is along the path whose top is the lowest found by ωB97M-V, though it may start from a minimum beside that path, and every method's highest free energy is on that same path, which needn't be the lowest by the other methods. These calculations missed their check against measurements. ωB97M-V's barriers are 13 kJ/mol (17%) off on average for molecules in water, and order 49 of 53 clearly different pairs rightly, but its differences are about as far off as the measured ones are large. Against films' etch rates it's 27 kJ/mol (30%) off for Si, Ge and their compounds, and 44 (54%) too low for metals' oxides. It orders only 24 of 35 clear pairs of films rightly, and wrongly makes nitride faster than silica in dilute HF, and Ge slower than Si in H₂O₂.", {"for": ["OH⁻", "H₃O⁺ (hydrolysis)", "F⁻", "HF₂⁻"], "about": "The continuum alone hydrates a small ion too weakly, so with few waters the separate reactants lie too high, by tens of kJ/mol where there are none, and the levels above them are too low. The barrier can still be much higher, with so little water to carry a proton or hydrate the group that leaves."}, {"for": ["OH⁻", "H₃O⁺ (hydrolysis)"], "about": "Water's own path also runs in such a bath, so a barrier above water's doesn't mean that this etchant slows the step."}], "members": [{"member": "water", "ωB97M-V": 112.3, "PBE0-D3(BJ)": 108.9, "r²SCAN-D4": 100.4, "LC-ωPBE-D3(BJ)": 111.4, "CCSD(T)": 123.1, "ωB97M-V in C-PCM": 113.0}, {"member": "OH⁻", "ωB97M-V": 20.0, "PBE0-D3(BJ)": 23.8, "r²SCAN-D4": 15.2, "LC-ωPBE-D3(BJ)": 27.3, "CCSD(T)": 25.6, "ωB97M-V in C-PCM": 2.1}, {"member": "H₃O⁺ (hydrolysis)", "ωB97M-V": 78.8, "PBE0-D3(BJ)": 81.9, "r²SCAN-D4": 83.3, "LC-ωPBE-D3(BJ)": 80.3, "CCSD(T)": 83.4, "ωB97M-V in C-PCM": 72.8}, {"member": "HF", "ωB97M-V": 77.7, "PBE0-D3(BJ)": 82.7, "r²SCAN-D4": 70.0, "LC-ωPBE-D3(BJ)": 83.8, "CCSD(T)": 88.5, "ωB97M-V in C-PCM": 85.6}, {"member": "F⁻", "ωB97M-V": 28.8, "PBE0-D3(BJ)": 31.3, "r²SCAN-D4": 19.5, "LC-ωPBE-D3(BJ)": 40.3, "CCSD(T)": 29.8, "ωB97M-V in C-PCM": 26.4}, {"member": "HF₂⁻", "ωB97M-V": 38.2, "PBE0-D3(BJ)": 47.8, "r²SCAN-D4": 38.2, "LC-ωPBE-D3(BJ)": 48.3, "CCSD(T)": 41.8, "ωB97M-V in C-PCM": 40.5}, {"member": "H₃PO₄", "ωB97M-V": 82.0, "PBE0-D3(BJ)": 76.0, "r²SCAN-D4": 70.8, "LC-ωPBE-D3(BJ)": 77.1, "ωB97M-V in C-PCM": 82.6}], "agreement": {"margin": 4.0, "all methods": {"on_each_member's_sign": {"agree": 6, "disagree": 0, "too_close_to_tell": 1}, "on_each_pair's_order": {"agree": 18, "disagree": 3}}, "PBE0-D3(BJ) against ωB97M-V": {"on_each_member's_sign": {"agree": 7, "disagree": 0}, "on_each_pair's_order": {"agree": 18, "disagree": 1, "too_close_to_tell": 2}, "mean_difference": 2.09, "mean_absolute_difference_as_percent_of_the_mean_size": 7.6, "mean_absolute_difference_in_changes_between_members_as_percent_of_their_mean_size": 15.3}, "r²SCAN-D4 against ωB97M-V": {"on_each_member's_sign": {"agree": 7, "disagree": 0}, "on_each_pair's_order": {"agree": 18, "disagree": 0, "too_close_to_tell": 3}, "mean_difference": -5.77, "mean_absolute_difference_as_percent_of_the_mean_size": 11.3, "mean_absolute_difference_in_changes_between_members_as_percent_of_their_mean_size": 18.0}, "LC-ωPBE-D3(BJ) against ωB97M-V": {"on_each_member's_sign": {"agree": 7, "disagree": 0}, "on_each_pair's_order": {"agree": 18, "disagree": 1, "too_close_to_tell": 2}, "mean_difference": 4.39, "mean_absolute_difference_as_percent_of_the_mean_size": 9.7, "mean_absolute_difference_in_changes_between_members_as_percent_of_their_mean_size": 18.2}, "ωB97M-V in C-PCM against ωB97M-V": {"on_each_member's_sign": {"agree": 6, "disagree": 0, "too_close_to_tell": 1}, "on_each_pair's_order": {"agree": 18, "disagree": 0, "too_close_to_tell": 3}, "mean_difference": -2.11, "mean_absolute_difference_as_percent_of_the_mean_size": 8.6, "mean_absolute_difference_in_changes_between_members_as_percent_of_their_mean_size": 22.9}, "CCSD(T) against ωB97M-V": {"on_each_member's_sign": {"agree": 6, "disagree": 0}, "on_each_pair's_order": {"agree": 14, "disagree": 0, "too_close_to_tell": 1}, "mean_difference": 6.07, "mean_absolute_difference_as_percent_of_the_mean_size": 10.2, "mean_absolute_difference_in_changes_between_members_as_percent_of_their_mean_size": 11.0}}}, {"quantity": "the free energy of the whole reaction with the neutral reagent, between separate molecules with no explicit water at 25 °C, in kJ/mol", "methods_and_checks": ["Each cluster is a free molecule, whose name gives the bond that breaks after a dash, or as atoms 1 and 2 of its SMILES, and one step's rate isn't a film's etch rate. The functionals' values are def2-TZVPD single points by PySCF 2.15.1, in SMD water unless another continuum is named, on B3LYP-D4's structures, which a learned potential proposed, and with B3LYP-D4's vibrations. Any CCSD(T) is Psi4 1.11's DLPNO, with MP2's correction to the basis limit and ωB97M-V's solvation. The separate reactants are the cluster alone, and the etchant with its waters, each at 1 mol/L but for water, which is pure.", "Against eight measured equilibria, ωB97M-V's net reactions are 28 kJ/mol (109%) too favourable for the four in which HF replaces a borate's OH, and 6 (47%) off on average for the rest.", {"for": ["HF"], "about": "Against the NBS tables (Wagman et al., J. Phys. Chem. Ref. Data 11, Suppl. 2, 1982), ωB97M-V in SMD hydrates a lone HF 14 kJ/mol (43%) too weakly, and a water 4 kJ/mol (16%) too strongly, which by itself makes the side with HF too high."}], "members": [{"member": "water", "ωB97M-V": 6.2, "PBE0-D3(BJ)": 7.0, "r²SCAN-D4": 5.2, "LC-ωPBE-D3(BJ)": 8.9, "CCSD(T)": 8.4, "ωB97M-V in C-PCM": 6.6}, {"member": "HF", "ωB97M-V": -26.8, "PBE0-D3(BJ)": -24.6, "r²SCAN-D4": -29.7, "LC-ωPBE-D3(BJ)": -23.0, "CCSD(T)": -25.6, "ωB97M-V in C-PCM": -24.1}, {"member": "H₃PO₄", "ωB97M-V": 14.0, "PBE0-D3(BJ)": 14.1, "r²SCAN-D4": 15.2, "LC-ωPBE-D3(BJ)": 12.8, "CCSD(T)": 15.6, "ωB97M-V in C-PCM": 17.2}], "agreement": {"margin": 4.0, "all methods": {"on_each_member's_sign": {"agree": 3, "disagree": 0}, "on_each_pair's_order": {"agree": 2, "disagree": 0, "too_close_to_tell": 1}}, "PBE0-D3(BJ) against ωB97M-V": {"on_each_member's_sign": {"agree": 3, "disagree": 0}, "on_each_pair's_order": {"agree": 3, "disagree": 0}, "mean_difference": 1.03, "mean_absolute_difference_as_percent_of_the_mean_size": 6.6, "mean_absolute_difference_in_changes_between_members_as_percent_of_their_mean_size": 5.1}, "r²SCAN-D4 against ωB97M-V": {"on_each_member's_sign": {"agree": 3, "disagree": 0}, "on_each_pair's_order": {"agree": 3, "disagree": 0}, "mean_difference": -0.9, "mean_absolute_difference_as_percent_of_the_mean_size": 10.9, "mean_absolute_difference_in_changes_between_members_as_percent_of_their_mean_size": 10.0}, "LC-ωPBE-D3(BJ) against ωB97M-V": {"on_each_member's_sign": {"agree": 3, "disagree": 0}, "on_each_pair's_order": {"agree": 2, "disagree": 0, "too_close_to_tell": 1}, "mean_difference": 1.77, "mean_absolute_difference_as_percent_of_the_mean_size": 16.4, "mean_absolute_difference_in_changes_between_members_as_percent_of_their_mean_size": 12.3}, "CCSD(T) against ωB97M-V": {"on_each_member's_sign": {"agree": 3, "disagree": 0}, "on_each_pair's_order": {"agree": 3, "disagree": 0}, "mean_difference": 1.67, "mean_absolute_difference_as_percent_of_the_mean_size": 10.6, "mean_absolute_difference_in_changes_between_members_as_percent_of_their_mean_size": 2.5}, "ωB97M-V in C-PCM against ωB97M-V": {"on_each_member's_sign": {"agree": 3, "disagree": 0}, "on_each_pair's_order": {"agree": 3, "disagree": 0}, "mean_difference": 2.1, "mean_absolute_difference_as_percent_of_the_mean_size": 13.4, "mean_absolute_difference_in_changes_between_members_as_percent_of_their_mean_size": 6.9}}}]}